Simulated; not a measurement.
{"formula": "Mg3BiN", "space_group": "Pm-3m", "property": "point defect", "of": {"defect": "C on N's site"}, "method": {"name": "HSE06 supercell at one k-point, with the atoms held where r²SCAN left them after a search in PBEsol, and corrected for its size", "program": "VASP 6.6.1, with our DFT code for the band gap and the permittivities, and pydefect 0.10.1 for the correction"}, "notes": ["Charges from +1 to −1 were calculated, in a supercell of 50 atoms whose images lie 9.8 Å apart. There, at one mean-value k-point, away from Γ, VASP relaxed nine defect structures with PBEsol, and then, with r²SCAN, the best at each charge that the defect held. A relaxation stops, often at its first step in the second functional, once it is predicted to gain under 4 meV more in the first or 8 meV in the second, and that gain is counted. One that runs out of steps may have up to 50 meV left. The size correction (after Kumagai and Oba) uses a static permittivity of 27.", "Only the nearest neighbours are listed, so longer bonds may be left out.", "The remaining notes are on the crystal's structure and ground state.", "Without spin–orbit coupling, the gap in r²SCAN of a compound of Pb, Bi or Po can be far wider than the real one, as it is in PbTe and Bi₂Te₃.", "With spin–orbit coupling a gap in r²SCAN is usually too narrow, so it needn't be nearer the real one than the gap without."], "caution": "Some of these results are doubtful; see the notes after them.", "values": {"host_band_gap_eV": 1.26, "stable_charges": [0, -1], "transition_levels": [{"charges": "0/-1", "above_valence_band_eV": null, "below_conduction_band_eV": null}]}, "structure": {"cell": {"a": 4.396}, "sites": [["Mg", "3c", 0, 0.5, 0.5], ["Bi", "1a", 0, 0, 0], ["N", "1b", 0.5, 0.5, 0.5]], "relaxed_in": "r²SCAN", "starting_structure": "a calculated one from the Open Quantum Materials Database"}, "ground_state": {"method": "r²SCAN", "program": "our DFT code", "energy_above_hull_meV_per_atom": 0, "magnetic_order": "none"}, "notes_on_the_results": {"notes": ["VASP then ran HSE06 on three of the defect's structures and on the perfect cell, with the atoms held. Those are the states that were stable in r²SCAN or might become so, and the hybrid hasn't tested any other charge. The valence-band top is the perfect cell's highest level, moved by r²SCAN's step from its k-point to the true top, and the gap of 1.3 eV is HSE06's by our DFT code. These values leave out spin–orbit coupling, which narrows the ground state's gap by 0.41 eV.", "A carrier is widely spread in the hybrid. In so small a cell its exchange with itself and the size correction then make its level too deep, so that isn't settled. In our tests such acceptors came out 0.15 to 0.35 eV deeper than measured.", "As the Fermi level rises through the gap, the defect's charge goes from 0 to −1. (0/−1) isn't settled, and came out 0.24 eV above the valence-band top and 1.03 eV below the conduction-band bottom. No positive state was found to be stable in the gap (though the crossing (+1/0) lies only 0.07 eV inside the valence band).", "Counting from the valence-band top, the study from r²SCAN's energies, in the same gap, has (0/−1) at 0.06 eV.", "At a charge of −1, it has 6 Mg at 2.20 Å, where N had 6 Mg at 2.20 Å. At a charge of 0, with one unpaired electron and 60% of the atoms' spin on one C and two Bi, it has 6 Mg at 2.22 Å, where N had 6 Mg at 2.20 Å.", "At a charge of 0 a carrier has a wide orbital, which in so small a cell gains up to 0.15 eV too much by exchange with itself, so it may be bound that much less."], "on_the_method": {"known_error": "Only two deep acceptors' levels were checked, which were 0.06 and 0.13 eV deeper than measured."}}, "run_times": {"this_property": ["Our DFT code, r²SCAN single point (5 atoms, 108 k-points): 5 s on 4 vCPUs (AMD EPYC).", "Our DFT code, HSE06 single point with band energies (5 atoms, 256 k-points, bands at 3 k-points): 24 s on 16 vCPUs (Intel Xeon).", "Our DFT code, r²SCAN single point with band energies (5 atoms, 256 k-points, bands at 4 k-points): 8 s on 4 vCPUs (Intel Xeon).", "Our DFT code, r²SCAN DFPT Γ-point phonons, permittivity and Born charges with their ground state (5 atoms, 256 k-points, 2,048-point k-mesh for the density and further k-points of its own for the field's response): 2.0 min on 4 vCPUs (Intel Xeon).", "pydefect, finite-size charge corrections, 13 runs: 1 to 3 s each on 4 vCPUs, summing to 27 s.", "Its runs, timed or not, include those on the perfect crystal, and the semilocal search for the defect's structures."]}}